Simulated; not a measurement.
{"formula": "Mg3BN3", "space_group": "P6_3/m", "property": "orbital make-up of the electronic states", "method": {"name": "r²SCAN, with Löwdin's projections of the states", "program": "our DFT code", "known_error": "In our tests on 61 crystals, our DFT code and VASP agreed within 0.05 eV on a centre and 1 point on a share nine times in ten, but another choice of orbitals often changes a share by 10 to 60% of itself, and typically moves a centre by 0.1 eV, or by 0.3 for an early metal's d and 0.7 for a metal's p."}, "notes": ["Our DFT code projects the states on free atoms' orbitals, made orthogonal by Löwdin's method, and our own script averages over energy, so counts and shares are approximate.", "A shell's centre is the mean energy of the middle 80% of its filled states, over all its element's atoms, and its marks are the means around their 10% and 90% points. Its count includes its share of the bonds, so a formally empty shell has one too.", "What a shell has below the lowest energy that is counted, as in the 2s bands of N, O and F, is left out, so its count can be short.", "Energies are from the valence-band top, and states are counted down to −12 eV. A shell may have gaps between its marks, so its centre is a mean and needn't be a level. Weight in a distant band can pull a mark far out, and the centre too.", "The shares of the highest filled and the lowest empty state are means over any states that are degenerate with them. Those within 0.3 eV can differ, since a flatter band nearby can outweigh that state.", "The remaining notes are on the crystal's structure and ground state.", "The gap in r²SCAN is typically 20 to 30% too narrow, by our tests."], "caution": "Some of these results are doubtful; see the notes after them.", "structure": {"cell": {"a": 6.036, "c": 4.474}, "sites": [["Mg", "6h", 0.3537, 0.0777, 0.25], ["B", "2c", "1/3", "2/3", 0.25], ["N", "6h", 0.0981, 0.6915, 0.25]], "relaxed_in": "r²SCAN", "starting_structure": "a calculated one from the Alexandria database"}, "values": {"filled_shells": {"B 2p": {"electrons_per_atom": 1.3, "centre_eV": -4.21, "lower_mark_eV": -5.6, "upper_mark_eV": -1.8}, "N 2p": {"electrons_per_atom": 4.7, "centre_eV": -2.35, "lower_mark_eV": -5.3, "upper_mark_eV": -0.3}}, "shares_within_0.3_eV_of_the_valence_band_top_percent": {"N 2p": 95, "B 2p": 1, "the rest": 4}, "shares_within_0.3_eV_of_the_conduction_band_bottom_percent": {"N 2p": 6, "the rest": 94}, "shares_of_the_highest_filled_state_percent": {"N 2p": 97, "the rest": 3}, "shares_of_the_lowest_empty_state_percent": {"N 2p": 1, "the rest": 99}}, "ground_state": {"method": "r²SCAN", "program": "our DFT code", "energy_above_hull_meV_per_atom": 40, "magnetic_order": "none"}, "notes_on_the_results": {"notes": ["The rest of the states lies in shells that aren't named, such as most elements' outer s, or in no orbital, as between the atoms. At the conduction-band bottom it is so large that the named shells are a poor description. Most metals' empty p shells aren't projected on, so their neighbours' counts and shares take in part of that weight.", "The remaining notes are on the crystal's structure and ground state.", "Another structure of this formula, a measured one (COD 1511235) in space group P6_3/mmc, lies 24 meV per atom below the crystal."]}, "run_times": {"this_property": ["Our DFT code, r²SCAN single point with density of states (14 atoms, 150 k-points, 1,573-point k-mesh for the density of states): 8 s on 16 vCPUs (AMD EPYC)."]}}